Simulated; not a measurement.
{"formula": "Cu2GaAlTe4", "space_group": "I-42m", "property": "Seebeck coefficient against doping and temperature", "of": {"carriers": "holes"}, "method": {"name": "Boltzmann equation at a constant relaxation time, on r²SCAN's bands with spin–orbit coupling and without rVV10", "program": "The DFT code and BoltzTraP2 26.3.1", "known_error": "In our tests on 18 doped crystals with gaps under 1 eV in r²SCAN, it missed 76 measured coefficients by 24 μV/K in the median, and nine in ten by under 100."}, "notes": ["BoltzTraP2 interpolated the bands from 177 k-points that symmetry leaves distinct, and misses further points near the edges by about 1 meV.", "The undoped values hang on the gap, and the coefficient above all on the assumption that electrons and holes have the same relaxation time. At 300 K they hold only for a perfect crystal, since a real one's defects can outnumber so few carriers.", "Each mass is that of one parabolic band with as many holes and the same conductivity or Seebeck coefficient. Those are of the holes alone, and count the undoped crystal's own among them.", "The values without an axis are for grains of all orientations side by side.", "While one sign of carrier conducts, the coefficient depends on how the relaxation time changes with energy, and not on its length. The second set of values has scattering in proportion to the density of states, which in doped crystals missed measurements by more, nearly always falling short, and sometimes had the wrong sign.", "Doping only moves the Fermi level in the static crystal's bands, which is crude at 10²¹ per cm³. Phonon drag and polarons are left out, and whether the crystal can be so doped or so heated isn't calculated.", "The remaining notes are on the crystal's structure and ground state.", "r²SCAN+rVV10 puts Cu's and Ag's filled d levels too high, so such a compound's gap is typically 0.6 to 1.1 eV too narrow, and can close.", "With spin–orbit coupling a gap in r²SCAN+rVV10 is usually too narrow, so it needn't be nearer the real one than the gap without."], "caution": "Some of these results are doubtful; see the notes after them.", "structure": {"cell": {"a": 5.981, "c": 12.055}, "sites": [["Cu", "4d", 0, 0.5, 0.25], ["Ga", "2a", 0, 0, 0], ["Al", "2b", 0, 0, 0.5], ["Te", "8i", 0.2496, 0.2496, 0.3683]], "relaxed_in": "r²SCAN+rVV10", "starting_structure": "a calculated one from the Alexandria database"}, "values": {"net_doping_per_cm3": [1e+18, 1e+19, 1e+20, 1e+21], "seebeck_coefficient_microvolt_per_K": {"300 K": [418, 240, 101, 36], "600 K": [184, 344, 177, 73], "900 K": [-73, 210, 234, 107]}, "seebeck_coefficient_with_scattering_by_density_of_states_microvolt_per_K": {"300 K": [295, 134, 54, 9], "600 K": [-32, 235, 103, 18], "900 K": [-189, 7, 140, 31]}, "seebeck_coefficient_by_axis_microvolt_per_K": {"a": {"300 K": [410, 235, 101, 37], "600 K": [162, 342, 178, 75], "900 K": [-98, 192, 236, 112]}, "c": {"300 K": [437, 251, 101, 33], "600 K": [238, 348, 176, 66], "900 K": [-5, 249, 230, 96]}}, "conductivity_over_relaxation_time_1e18_per_ohm_m_s": {"300 K": [0.061, 0.58, 5.4, 42], "600 K": [0.099, 0.54, 5.1, 41], "900 K": [0.63, 0.74, 4.8, 39]}, "conductivity_over_relaxation_time_by_axis_1e18_per_ohm_m_s": {"a": {"300 K": [0.064, 0.6, 5.4, 43], "600 K": [0.1, 0.55, 5.1, 42], "900 K": [0.69, 0.77, 4.9, 41]}, "c": {"300 K": [0.054, 0.54, 5.3, 39], "600 K": [0.09, 0.52, 5.0, 38], "900 K": [0.52, 0.67, 4.6, 36]}}, "undoped_seebeck_coefficient_microvolt_per_K": {"300 K": -254, "600 K": -154, "900 K": -110}, "undoped_seebeck_coefficient_with_scattering_by_density_of_states_microvolt_per_K": {"300 K": -350, "600 K": -269, "900 K": -204}, "undoped_seebeck_coefficient_by_axis_microvolt_per_K": {"a": {"300 K": -269, "600 K": -177, "900 K": -134}, "c": {"300 K": -214, "600 K": -94, "900 K": -44}}, "undoped_conductivity_over_relaxation_time_1e18_per_ohm_m_s": {"300 K": 0.00078, "600 K": 0.098, "900 K": 0.65}, "undoped_conductivity_over_relaxation_time_by_axis_1e18_per_ohm_m_s": {"a": {"300 K": 0.00084, "600 K": 0.11, "900 K": 0.71}, "c": {"300 K": 0.00066, "600 K": 0.082, "900 K": 0.53}}, "undoped_carriers_of_each_sign_per_cm3": {"300 K": 4200000000000000.0, "600 K": 5.8e+17, "900 K": 4.3e+18}, "fermi_level_below_the_valence_band_top_eV": {"300 K": [-0.05, 0.02, 0.12, 0.39], "600 K": [-0.16, -0.05, 0.1, 0.38], "900 K": [-0.21, -0.14, 0.05, 0.35]}, "conductivity_mass_in_electron_masses": {"300 K": [0.46, 0.49, 0.52, 0.68], "600 K": [0.52, 0.53, 0.55, 0.69], "900 K": [0.57, 0.57, 0.59, 0.71]}, "seebeck_mass_in_electron_masses": {"300 K": [0.56, 0.63, 0.79, 1.2], "600 K": [0.76, 0.77, 0.85, 1.2], "900 K": [0.89, 0.89, 0.95, 1.3]}, "highest_power_factor_over_relaxation_time_1e10_W_per_m_K2_s": {"300 K": 5.5, "600 K": 22, "900 K": 45}, "doping_at_that_power_factor_per_cm3": {"300 K": 9e+19, "600 K": 1e+21, "900 K": 1e+21}, "seebeck_coefficient_at_that_power_factor_microvolt_per_K": {"300 K": 109, "600 K": 73, "900 K": 107}, "with_a_coefficient_of_at_least_100_microvolt_per_K": {"highest_power_factor_over_relaxation_time_1e10_W_per_m_K2_s": {"600 K": 19}, "doping_at_that_power_factor_per_cm3": {"600 K": 4e+20}, "seebeck_coefficient_at_that_power_factor_microvolt_per_K": {"600 K": 100}}, "gap_of_these_bands_eV": 0.38}, "ground_state": {"method": "r²SCAN+rVV10", "program": "dft", "energy_above_hull_meV_per_atom": 9, "magnetic_order": "none"}, "notes_on_the_results": {"notes": ["The undoped crystal's own electrons and holes change the coefficient by 10 μV/K or more up to 10¹⁸ per cm³ at 600 K and up to 10¹⁹ at 900 K, and the second set's often at heavier doping and lower temperature too. Those values, of which some even have their sign reversed, hang on the gap, and on giving electrons and holes the same relaxation time. r²SCAN usually makes a gap too narrow. HSE06 gives these bands a gap of 0.88 eV.", "The bands have a gap of 0.38 eV, against a gap of 0.54 eV without spin–orbit coupling.", "Within 0.3 eV of their top, the valence bands have maxima at Γ (one valley) and at Γ (one valley, 0.06 eV lower).", "The highest power factor is sought among the dopings of 10¹⁷ to 10²¹ per cm³ that give the coefficient the carriers' own sign, and leave the Fermi level within 0.5 eV of the gap. At 600 and 900 K it is still rising at one of those limits. At 600 K its coefficient is under 100 μV/K in size, so the carriers' own conduction of heat would leave a poor thermoelectric."]}, "run_times": {"this_property": ["r²SCAN single point, 2 runs (8 atoms): 8 s (75 k-points) and 12 s (200 k-points) on 4 vCPUs (AMD EPYC).", "r²SCAN single point with band energies, 2 runs (8 atoms, 147 k-points): 12 s (bands at 7 k-points) and 22 s (bands at 70 k-points) on 4 vCPUs (AMD EPYC).", "r²SCAN+SOC single point with band energies, 4 runs (8 atoms, 5×5×5 k-mesh): from 13 s (bands at 13 k-points) to 33 s (bands at 101 k-points) on 16 vCPUs (AMD EPYC), summing to 94 s.", "BoltzTraP2, band interpolation and Boltzmann transport (8 atoms, 14 bands, 177 irreducible k-points): 11 s on 4 vCPUs (AMD EPYC).", "BoltzTraP2, band interpolation and search for valleys (8 atoms, 14 bands, 177 irreducible k-points): 8 s on 4 vCPUs (AMD EPYC).", "Together these used 30 vCPU-minutes."]}}